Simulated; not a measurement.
{"formula": "Ag2HgSiSeS3", "space_group": "Cm", "property": "refractive index and optical absorption", "method": {"name": "r²SCAN by independent particles, moved to HSE06's gap, without excitons, local fields, phonons or spin–orbit coupling", "program": "dft", "known_error": "In our tests on 54 crystals with direct gaps over 1.2 eV, it missed the refractive index measured below the gap by 3% on average, while Abbe numbers were about a quarter too high, and absorption near the edge was often only half the measured."}, "notes": ["If p, d or f levels of Hg form a band edge, spin–orbit coupling mixes them, which can brighten a weak or forbidden transition, though not one that parity forbids, and can shrink the spread between polarisations.", "The onsets share the error of HSE06's gap. In our tests on 80 compounds of Cu or Ag, HSE06 missed the measured gap by 0.35 eV on average, and was usually too narrow.", "The remaining notes are on the crystal's structure and ground state.", "r²SCAN puts Cu's and Ag's filled d levels too high, so such a compound's gap is typically 0.6 to 1.1 eV too narrow, and can close."], "caution": "Some of these results are doubtful; see the notes after them.", "structure": {"cell": {"a": 8.042, "b": 7.892, "c": 7.047, "beta": 124.17}, "sites": [["Ag", "4b", 0, 0.224, 0], ["Hg", "2a", 0.4661, 0, 0.4937], ["Si", "2a", 0.9671, 0, 0.4787], ["Se", "2a", 0.3108, 0, 0.7363], ["S", "2a", 0.8576, 0, 0.6928], ["S", "4b", 0.3717, 0.2834, 0.2589]], "relaxed_in": "r²SCAN", "starting_structure": "a calculated one from the Open Quantum Materials Database"}, "values": {"refractive_index_at_long_wavelengths": 2.6, "electronic_permittivity": 6.73, "refractive_index_at_589_nm": 2.87, "refractive_index_at_589_nm_by_polarisation": {"along b": 2.78, "at 58° from c": 2.87, "at 24° from a": 2.94}, "birefringence_at_long_wavelengths": 0.096, "birefringence_at_589_nm": 0.16, "abbe_number": null, "onset_of_direct_absorption_at_1_per_μm_eV": 1.6, "onset_above_band_gap_eV": 0.26, "onset_of_direct_absorption_at_10_per_μm_eV": 2.7, "direct_absorption_at_589_nm_per_μm": 4.2, "efficiency_of_an_ideal_solar_cell_0.5_μm_thick_by_direct_absorption_percent": 23.9}, "ground_state": {"method": "r²SCAN", "program": "dft", "energy_above_hull_meV_per_atom": 29, "magnetic_order": "none"}, "notes_on_the_results": {"notes": ["Every transition is moved up by 0.65 eV, which makes the least direct gap 1.52 eV, as in HSE06. The band gap in HSE06 is 1.34 eV, and without phonons nothing is absorbed between the two.", "The transition across r²SCAN's least direct gap, at Γ, is weak: its Kane energy 2|p|²/m is 0.98 eV, as a mean over polarisations. The first transition at that point whose mean Kane energy is 1 eV or more lies 0.06 eV higher.", "Some polarisation reaches 1 per μm at 1.54 eV, and at 1.91 eV all of them do, a spread of 0.37 eV.", "Up to 9 eV, the mean ε₂, smoothed, has peaks of 7.0 at 5.9 eV and 7.0 at 7.6 eV.", "Light of 589 nm lies above the direct gap, so the index there is the real part of a complex one, which we haven't tested and which can change fast with the wavelength. The mean index rises by 0.1145 from 656 to 486 nm, for an Abbe number of 16.3, which doesn't count, since the crystal absorbs at or near those wavelengths.", "Sunlight (AM1.5G) offers 34.9 mA/cm² above the band gap of 1.34 eV, of which a film 500 nm thick on a mirror, with no reflection at its front, absorbs 25.0. With only the radiative loss of a perfect absorber with that gap, a film's efficiency would be 23.9%."]}, "run_times": {"this_property": ["HSE06 single point with band energies (8 atoms, 75 k-points, bands at 3 k-points): 95 s on 16 vCPUs (Intel Xeon).", "r²SCAN single point with independent-particle optics, 2 runs (8 atoms, 180 k-points): 17 s (1 k-point for the optics, 13 empty bands) and 4.3 min (35 empty bands) on 4 vCPUs (AMD EPYC).", "Together these used 44 vCPU-minutes."]}}